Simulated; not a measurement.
{"formula": "La2Ti2O7", "space_group": "P2_1", "property": "point defect", "of": {"defect": "Mg on La's site", "site": ["La", "2a", 0.3505, 0.5429, 0.8894]}, "method": {"name": "r²SCAN supercell at one k-point, searched from several starting structures in PBEsol, corrected for its size, and set against HSE06's band edges", "program": "VASP 6.6.1, with our DFT code for the band edges and the permittivity, and pydefect 0.10.1 for the correction", "known_error": "Twenty-four acceptors' levels were 0.26 eV from measured ones on average, and mostly too deep; formation energies were 0.5 eV off for Schottky and Frenkel pairs, nearly all in halides, and a like calculation of neutral oxygen vacancies was 0.8 eV off."}, "notes": ["This Mg has no valence electron left to give once the defect's charge is −1, so at +3 the further holes are on the host's atoms. Only the nearest neighbours are listed, so longer bonds may be left out. An element's sites are numbered in the order in which the structure lists them.", "The remaining notes are on the crystal's structure and ground state.", "In a wide-gap oxide of Ti, V, Nb, Ta, Mo or W, the gap in r²SCAN is typically 0 to 15% below the measured edge of absorption, by our tests."], "caution": "Some of these results are doubtful; see the notes after them.", "structure": {"cell": {"a": 7.784, "b": 5.564, "c": 13.078, "beta": 98.57}, "sites": [["La", "2a", 0.1474, 0, 0.0819], ["La", "2a", 0.2267, 0.5906, 0.4026], ["La", "2a", 0.2792, 0.0963, 0.6148], ["La", "2a", 0.3505, 0.5429, 0.8894], ["Ti", "2a", 0.0318, 0.5845, 0.6193], ["Ti", "2a", 0.0775, 0.0533, 0.8225], ["Ti", "2a", 0.4168, 0.5491, 0.1741], ["Ti", "2a", 0.4726, 0.0858, 0.379], ["O", "2a", 0.0334, 0.3308, 0.5178], ["O", "2a", 0.0297, 0.8959, 0.686], ["O", "2a", 0.0864, 0.7929, 0.9076], ["O", "2a", 0.1033, 0.3861, 0.7266], ["O", "2a", 0.1216, 0.2734, 0.9303], ["O", "2a", 0.1741, 0.6319, 0.1952], ["O", "2a", 0.2233, 0.0508, 0.3924], ["O", "2a", 0.2733, 0.6612, 0.5932], ["O", "2a", 0.3274, 0.0217, 0.8084], ["O", "2a", 0.3834, 0.2782, 0.1028], ["O", "2a", 0.4033, 0.7633, 0.0611], ["O", "2a", 0.4381, 0.4001, 0.3154], ["O", "2a", 0.476, 0.3302, 0.5197], ["O", "2a", 0.4897, 0.8919, 0.2704]], "relaxed_in": "r²SCAN", "starting_structure": "a measured one from the Crystallography Open Database"}, "values": {"stable_charges": null, "transition_levels": null, "formation_energy_with_fermi_level_at_valence_band_top_eV": null, "formation_energy_with_fermi_level_in_mid_gap_eV": null}, "ground_state": {"method": "r²SCAN", "program": "our DFT code", "energy_above_hull_meV_per_atom": 0, "magnetic_order": "none"}, "notes_on_the_results": {"notes": ["Charges from +3 to −1 were calculated, in a supercell of 88 atoms whose images lie 9.6 Å apart. There, at one mean-value k-point, away from Γ, VASP relaxed 139 defect structures with PBEsol, and then, with r²SCAN, the best at each charge that the defect held. A relaxation stops, often at its first step in the second functional, once it is predicted to gain under 4 meV more in the first or 8 meV in the second, and that gain is counted. One that runs out of steps may have up to 50 meV left. The size correction (after Kumagai and Oba) uses a static permittivity of 39 to 93 by axis. Each of three sites of La had its own search through the charges. The numbers here are for the site La4, on which the defect costs least in r²SCAN, to within 0.05 eV, at a charge of +2. Of the four sites that La has, only three were calculated.", "The band edges are HSE06's, by our DFT code, 4.5 eV apart. Aligned by the mean electrostatic potential, HSE06's valence-band top lies 0.69 eV below r²SCAN's, and its conduction-band bottom 0.50 eV above r²SCAN's, whose gap is 3.30 eV with the supercell's settings. Unless it is said below, a deep level stays put while those edges move, so its depth changes by that edge's shift.", "The defect's levels aren't settled, since at a charge of +3 a run didn't finish or didn't settle.", "The study goes on without counting those runs of the defect, so none of the numbers below is settled. As the Fermi level rises through the gap, the defect's charge goes from +3 to +2, then −1. (+3/+2) lies 0.52 eV above the valence-band top and 3.96 eV below the conduction-band bottom. (+2/−1) lies 1.27 eV above the valence-band top and 3.21 eV below the conduction-band bottom. It takes more than one electron at once (negative U), and there the charge +1 lies 0.14 eV higher and 0 lies 0.21 eV higher with its hole self-trapped (and its self-interaction taken out). A missing state could only deepen the acceptor level.", "At a charge of −1, it has 5 O at 2.04 to 2.35 Å, where La had 8 O at 2.44 to 2.86 Å (of which 4 O are now 2.87 to 3.79 Å away), and lies 1.0 Å off the site. At a charge of +2, with one unpaired electron and 86% of the atoms' spin on two O, it has 5 O at 2.02 to 2.31 Å, where La had 8 O at 2.44 to 2.86 Å (of which 4 O are now 2.78 to 3.66 Å away), and lies 0.9 Å off the site, and one O atom has moved 1.4 Å off its site, and two O have formed a bond of 1.34 Å. At a charge of +3, it has 5 O at 1.97 to 2.36 Å, where La had 8 O at 2.44 to 2.86 Å (of which 4 O are now 2.91 to 3.57 Å away), and lies 0.9 Å off the site, and one O atom has moved 1.4 Å off its site, and two O have formed a bond of 1.44 Å.", "Formation energy, not settled: 1.54 eV with the Fermi level in mid-gap (−0.55 eV at the valence-band top and −0.70 eV at the conduction-band bottom), under the conditions of growth that favour the defect most, with chemical potentials, counted from the elements at 0 K, of −5.07 eV for Mg and −8.33 eV for La, in equilibrium with O₂ gas at 1000 K and 1 bar and solid MgTiO₃ from the Materials Project. Where the energy is below zero, the defect would form until it had moved the Fermi level.", "At a charge of 0 the defect can capture an electron from the conduction-band bottom, which frees 3.43 eV. Its luminescence isn't settled, since its levels aren't, so these numbers are only for information. The atoms then move, by 4.0 amu^½ Å in mass-weighted distance, and give 1.12 eV to phonons, so the emission peaks at 2.31 eV. Of that relaxation, 0.31 eV is the correction for the cell's size, mostly for the ions' polarisation beyond it. The motion and its forces are only those within the cell. By the forces that set off that motion, the phonons' mean energy is 57 meV, and so the Huang–Rhys factor is 20. That makes the band 0.60 eV wide at half its height in the cold, and 0.66 eV at 300 K. The two states' parabolas cross 1.2 eV up, which is the classical barrier to capture without light. Any error in HSE06's gap passes into these energies. This capture is at the level (0/−1), 1.06 eV above the valence-band top and 3.43 eV below the conduction-band bottom. That isn't among the levels above, since the state at a charge of 0 misses being stable by 0.21 eV where it comes nearest. In that state the hole traps itself. 65% of its orbital is on one O, with 8% on another O nearby. The first O's 2 bonds to Ti, of 1.93 to 1.99 Å, lengthen by 0.12 Å, and its 2 bonds to La, of 2.46 to 2.75 Å, lengthen by 0.11 Å.", "At a charge of +3 at least one starting structure didn't settle, or rearranged the whole cell, and is left out.", "The levels on the other sites are only for information, and are from r²SCAN's energies, counted from HSE06's valence-band top. On La2 it costs 0.22 eV less in mid-gap, and has (+1/−1) at 1.16 eV. On La3 it costs 0.01 eV more in mid-gap, and has (+3/+1) at 1.15 eV; (+1/−1) at 1.18 eV."]}, "run_times": {"this_property": ["Our DFT code, r²SCAN single point (44 atoms, 18 k-points): 28 s on 4 vCPUs (Intel Xeon 6975P-C).", "Our DFT code, HSE06 single point with band energies (44 atoms, 12 k-points, bands at 7 k-points): 14 min on 16 vCPUs (AMD EPYC).", "Our DFT code, r²SCAN single point with band energies (44 atoms, 36 k-points, bands at 4 k-points): 53 s on 4 vCPUs (AMD EPYC 9R45).", "Our DFT code, r²SCAN DFPT Γ-point phonons, permittivity and Born charges with their ground state (44 atoms, 18 k-points, further k-points of its own for the field's response): 3.8 min on 16 vCPUs (AMD EPYC).", "Our DFT code, r²SCAN DFPT Γ-point phonons with their ground state (44 atoms, 72 k-points): 27 min on 16 vCPUs (AMD EPYC).", "pydefect, finite-size charge corrections, 176 runs: 2 to 6 s each on 4 vCPUs, summing to 7.5 min.", "Its runs, timed or not, include those on the perfect crystal, and any on an element, but not those behind its hull of competing phases."]}}